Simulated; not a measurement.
{"formula": "Zr2Pd2GaBi", "space_group": "I-42d", "property": "elastic stiffness", "method": {"name": "r²SCAN, from the stresses under strains of about 1% with the atoms relaxed, at 0 K", "program": "dft", "known_error": "In our tests of r²SCAN on semiconductors and insulators without moments, the bulk modulus was typically 6% from the measured one (167 crystals), and the shear modulus 4%, mostly too high (57)."}, "notes": ["The constants are the independent ones, in Voigt's notation, with x along a and y in the plane of a and b.", "The first three moduli are a polycrystal's, as Hill's means of Reuss's and Voigt's bounds, and they give the sound speeds and the Debye temperature. The hydrostatic bulk modulus is a single crystal's, in the limit of zero pressure. The minimum conductivity is Cahill's estimate of what vibrations alone would carry in the same solid fully disordered, at high temperature, and isn't the crystal's.", "An elastically stable crystal can still have unstable vibrations.", "The values leave out spin–orbit coupling.", "The remaining notes are on the crystal's structure and ground state.", "Without spin–orbit coupling, the gap in r²SCAN of a compound of Pb, Bi or Po can be far wider than the real one, as it is in PbTe and Bi₂Te₃."], "structure": {"cell": {"a": 6.333, "c": 12.608}, "sites": [["Zr", "8c", 0, 0, 0.2434], ["Pd", "8d", 0.2371, 0.25, 0.125], ["Ga", "4a", 0, 0, 0], ["Bi", "4b", 0, 0, 0.5]], "relaxed_in": "r²SCAN", "starting_structure": "a calculated one from the Open Quantum Materials Database"}, "values": {"bulk_modulus_GPa": 122, "shear_modulus_GPa": 53.3, "young_modulus_GPa": 140, "poisson_ratio": 0.31, "elastically_stable": true, "elastic_constants_GPa": {"C11": 179, "C12": 95.0, "C13": 93.0, "C33": 178, "C44": 62.1, "C66": 62.3}, "density_g_per_cm3": 8.85, "hydrostatic_bulk_modulus_GPa": 122, "bulk_modulus_bounds_GPa": [122, 122], "shear_modulus_bounds_GPa": [52.4, 54.2], "universal_anisotropy_index": 0.18, "bulk_over_shear_modulus": 2.29, "young_moduli_along_x_y_z_GPa": [114, 114, 114], "linear_compressibilities_along_x_y_z_per_TPa": [2.7, 2.7, 2.8], "longitudinal_sound_speed_km_per_s": 4.67, "transverse_sound_speed_km_per_s": 2.45, "mean_sound_speed_km_per_s": 2.74, "debye_temperature_K": 296, "minimum_lattice_thermal_conductivity_W_per_m_K": 0.7}, "ground_state": {"method": "r²SCAN", "program": "dft", "energy_above_hull_meV_per_atom": 0, "magnetic_order": "none"}, "run_times": {"this_property": ["r²SCAN relaxation in a fixed cell for the elastic constants, 4 runs (12 atoms, 200 k-points, 4 steps): 36 to 47 s each on 16 vCPUs (AMD EPYC), summing to 2.7 min."]}}